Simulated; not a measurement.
{"formula": "FrGdMo2O8", "space_group": "P2/c", "property": "Bader charges", "method": {"name": "r²SCAN+U (U = 2.7 eV on Mo), with Bader's analysis of the density", "program": "our DFT code", "known_error": "In our tests on over 100 crystals, our DFT code's and VASP's mean charges of an element differed by 0.01 e in the median, and by about 0.3 e at most, in perchlorates, where our DFT code's match a calculation with all the electrons."}, "notes": ["Sites are numbered by element in the order of the structure's list, and are given only where an element's atoms differ by 0.05 e or more.", "A Bader charge is not an oxidation state: in a salt it's usually smaller, and in an alloy it also counts how the atoms share the space.", "Our own script averages the atoms' charges, and gives any maximum of the density on a bond between two like atoms of a non-metal or metalloid to those atoms.", "The values leave out spin–orbit coupling.", "The remaining notes are on the crystal's structure and ground state.", "Nearly all the compounds of Fr from which the hull is built are copies of like elements' compounds, so a missing competing phase is likelier than usual.", "In our tests on oxides, the gap in r²SCAN with a U missed measured ones by 0.5 eV on average, and was about as often too wide as too narrow.", "r²SCAN+U can choose the wrong magnetic order, or give one to a crystal that really has none."], "caution": "The crystal's structure or ground state is in some doubt; see the notes after the results.", "values": {"mean_charges_e": {"Fr": 0.93, "Gd": 2.27, "Mo": 2.78, "O": -1.09}, "charges_of_unlike_sites_e": {"O1": -0.98, "O2": -1.1, "O3": -1.1, "O4": -1.2}, "mean_basin_volumes_Å3": {"Fr": 40.9, "Gd": 14.0, "Mo": 10.0, "O": 15.9}}, "structure": {"cell": {"a": 9.801, "b": 5.079, "c": 8.128, "beta": 92.39}, "sites": [["Fr", "2e", 0, 0.0503, 0.25], ["Gd", "2f", 0.5, 0.9989, 0.25], ["Mo", "4g", 0.3072, 0.4779, 0.4901], ["O", "4g", 0.145, 0.3912, 0.9799], ["O", "4g", 0.3174, 0.2622, 0.3186], ["O", "4g", 0.3173, 0.2662, 0.6643], ["O", "4g", 0.4323, 0.2528, 0.9967]], "relaxed_in": "r²SCAN+U (U = 2.7 eV on Mo)", "starting_structure": "a guess, made by putting other elements into another crystal's structure, with its cell estimated from like compounds, by learned potentials and a fit to DFT's volumes"}, "ground_state": {"method": "r²SCAN+U", "program": "our DFT code", "energy_above_hull_meV_per_atom": 0, "magnetic_order": "antiferromagnetic", "kind_of_order_is_decided_in_this_method": false}, "notes_on_the_results": {"notes": ["The remaining notes are on the crystal's structure and ground state.", "The magnetic order is undecided, since the lowest states are too close to rank with confidence."]}, "run_times": {"this_property": ["Our DFT code, r²SCAN+U single point with Bader charges (24 atoms, 96 k-points, spin-polarised): 94 s on 16 vCPUs (AMD EPYC)."]}}